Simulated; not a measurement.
{"formula": "Ti2Ni2Cu2GaAl", "space_group": "P-4m2", "property": "electric field gradients and quadrupole couplings", "method": {"name": "r²SCAN", "program": "our DFT code", "known_error": "In our tests on 74 crystals, 83 quadrupole couplings of various elements lay typically 10% from the measured ones, and within 25% four times in five, though small ones can be far off."}, "notes": ["The gradients are for atoms at rest. Vzz is the tensor's principal value of largest size. A coupling is the size of eQVzz/h, for the isotope's tabulated quadrupole moment Q (Stone, IAEA, INDC(NDS)-0833, 2021). A site's number counts its element's sites in the structure's order.", "The gradient at Ni is less sure than the known error says. In our repeats of gradients over 0.3 × 10²¹ V/m² that passed our other checks, our DFT code's and VASP's sizes differed by over a quarter at 17 of 48 sites of Ni and 12 of 44 of Ir, against 4% of all others."], "caution": "Some of these results are doubtful; see the notes after them.", "structure": {"cell": {"a": 4.171, "c": 5.904}, "sites": [["Ti", "1a", 0, 0, 0], ["Ti", "1c", 0.5, 0.5, 0.5], ["Ni", "2g", 0, 0.5, 0.2532], ["Cu", "2g", 0, 0.5, 0.7487], ["Ga", "1b", 0.5, 0.5, 0], ["Al", "1d", 0, 0, 0.5]], "relaxed_in": "r²SCAN", "starting_structure": "a calculated one from the Open Quantum Materials Database"}, "values": {"sites": {"Ti1": {"Vzz_1e21_V_per_m2": -1.09, "asymmetry": 0.0, "isotope": "49Ti", "quadrupole_coupling_size_MHz": 6.49, "highest_NQR_line_MHz": 1.39}, "Ti2": {"Vzz_1e21_V_per_m2": 1.09, "asymmetry": 0.0, "isotope": "49Ti", "quadrupole_coupling_size_MHz": 6.53, "highest_NQR_line_MHz": 1.4}, "Ni": {"Vzz_1e21_V_per_m2": 0.29, "asymmetry": 0.91, "isotope": "61Ni", "quadrupole_coupling_size_MHz": 1.14, "highest_NQR_line_MHz": 0.644}, "Cu": {"Vzz_1e21_V_per_m2": -0.22, "asymmetry": 0.96, "Vzz_axis": "at right angles to c", "isotope": "63Cu", "quadrupole_coupling_size_MHz": 1.18, "highest_NQR_line_MHz": 0.676}, "Ga": {"Vzz_1e21_V_per_m2": 0.25, "asymmetry": 0.0, "isotope": "69Ga", "quadrupole_coupling_size_MHz": 1.02, "highest_NQR_line_MHz": 0.509}, "Al": {"Vzz_1e21_V_per_m2": -0.07, "asymmetry": 0.0, "isotope": "27Al", "quadrupole_coupling_size_MHz": 0.232, "highest_NQR_line_MHz": 0.069}}}, "ground_state": {"method": "r²SCAN", "program": "our DFT code", "energy_above_hull_meV_per_atom": 3, "magnetic_order": "none"}, "notes_on_the_results": {"notes": ["By Löwdin's projections, Cu's d orbitals hold 9.68 electrons, and dxy + dx²−y² − (dxz + dyz)/2 − dz² is 0.00, with z along the axis of Vzz. These counts move charge from anions to cations, so they compare only between sites with like neighbours, and to about 0.03 electron. A positive imbalance makes Vzz more positive, but uneven p orbitals, which aren't counted, often outweigh it.", "At Ti1, Ti2, Ni, Ga and Al, a coarser mesh of k-points may change the gradient by up to a quarter, or by 0.04 × 10²¹ V/m² where it is small.", "Where the asymmetry is near 1, Vzz's sign and axis say little."]}, "run_times": {"this_property": ["Our DFT code, r²SCAN single point with electric field gradients (8 atoms, 3,872 k-points): 32 s on 16 vCPUs (AMD EPYC).", "Our DFT code, r²SCAN single point with electric field gradients (8 atoms, 1,792 k-points): 66 s on 4 vCPUs (AMD EPYC).", "Our DFT code, r²SCAN single point (8 atoms, 864 k-points): 45 s on 4 vCPUs (AMD EPYC).", "Together these used 16 vCPU-minutes."]}}